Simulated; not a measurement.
{"formula": "Y2Sc4In3C3", "space_group": "C2/c", "property": "electric field gradients and quadrupole couplings", "method": {"name": "r²SCAN", "program": "dft", "known_error": "In our tests on 74 crystals, 83 quadrupole couplings of various elements lay typically 10% from the measured ones, and within 25% four times in five, though small ones can be far off."}, "notes": ["The gradients are for atoms at rest. Vzz is the tensor's principal value of largest size. A coupling is the size of eQVzz/h, for the isotope's tabulated quadrupole moment Q (Stone, IAEA, INDC(NDS)-0833, 2021). A site's number counts its element's sites in the structure's order.", "Spin–orbit coupling is left out, which can move the gradients at and beside In. In our tests it moved some heavy elements' by next to nothing, and Bi's in Bi₂Se₃ by over half."], "structure": {"cell": {"a": 10.327, "b": 5.967, "c": 15.694, "beta": 102.72}, "sites": [["Y", "8f", 0.0491, 0.0819, 0.9025], ["Sc", "8f", 0.1085, 0.4128, 0.0751], ["Sc", "8f", 0.2269, 0.4186, 0.4249], ["In", "4e", 0, 0.4822, 0.25], ["In", "8f", 0.2179, 0.1346, 0.2499], ["C", "4c", 0.25, 0.25, 0], ["C", "8f", 0.085, 0.255, 0.4999]], "relaxed_in": "r²SCAN", "starting_structure": "a calculated one from the Open Quantum Materials Database"}, "values": {"sites": {"Y": {"Vzz_1e21_V_per_m2": 2.3, "asymmetry": 0.28}, "Sc1": {"Vzz_1e21_V_per_m2": 1.37, "asymmetry": 0.46, "isotope": "45Sc", "quadrupole_coupling_size_MHz": 7.29, "highest_NQR_line_MHz": 1.53}, "Sc2": {"Vzz_1e21_V_per_m2": 1.38, "asymmetry": 0.46, "isotope": "45Sc", "quadrupole_coupling_size_MHz": 7.36, "highest_NQR_line_MHz": 1.54}, "In1": {"Vzz_1e21_V_per_m2": -23.6, "asymmetry": 0.19, "Vzz_axis": "at 90° to its shortest bond (to In)", "isotope": "115In", "quadrupole_coupling_size_MHz": 440, "highest_NQR_line_MHz": 73.1}, "In2": {"Vzz_1e21_V_per_m2": -23.8, "asymmetry": 0.18, "Vzz_axis": "at 89° to its shortest bond (to In)", "isotope": "115In", "quadrupole_coupling_size_MHz": 445, "highest_NQR_line_MHz": 73.9}, "C1": {"Vzz_1e21_V_per_m2": 0.81, "asymmetry": 0.51}, "C2": {"Vzz_1e21_V_per_m2": 0.71, "asymmetry": 0.53}}}, "ground_state": {"method": "r²SCAN", "program": "dft", "energy_above_hull_meV_per_atom": 41, "magnetic_order": "none"}, "notes_on_the_results": {"notes": ["By Löwdin's projections, In1's p orbital along the axis of Vzz holds 1.11 electrons, and the two across it 0.68 each on average; In2's p orbital along the axis of Vzz holds 1.11 electrons, and the two across it 0.68 each on average. These counts move charge from anions to cations, so they compare only between sites with like neighbours, and to about 0.03 electron. In our tests such counts followed large changes of a gradient, but not always those of about 10%.", "At Y, Sc1, Sc2, C1 and C2, a coarser mesh of k-points may change the gradient by up to a quarter, or by 0.04 × 10²¹ V/m² where it is small."]}, "run_times": {"this_property": ["r²SCAN single point with electric field gradients, 2 runs (24 atoms): 19 s (200 k-points) and 67 s (432 k-points) on 16 vCPUs.", "r²SCAN single point (24 atoms, 200 k-points): 40 s on 16 vCPUs (AMD EPYC).", "Together these used 34 vCPU-minutes."]}}